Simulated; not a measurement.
{"formula": "Pt3Cu7", "space_group": "C2/m", "property": "relaxed structure and formation energy", "method": {"name": "r²SCAN", "program": "our DFT code", "known_error": "On alloys and other crystals with few anions or none in our tests, it missed measured formation enthalpies by 0.05 eV per atom and volumes by 1.5% on average. Its competing phases and elements may have used any of our builds. Put on one zero, their energies agreed within 0.13 meV per atom in nine of ten, but about one magnetic run in fifty ended in another state."}, "notes": ["A learned potential took the relaxation's first steps, and DFT finished it. No distortion of lower symmetry was looked for, except any that an order of spins or orbitals brings, so the crystal may be unstable against one.", "The values with spin–orbit coupling rest on a further run, with no atom moved. All the others leave it out. In our tests on six compounds, our DFT code and VASP differed by 0.01 eV per atom on average in the coupling's effect on the formation energy.", "The hull is built from a list of measured and predicted phases of these elements, in the same method. Most of those were relaxed by a learned potential and then loosely by DFT, which in a few left the potential's cell as it was.", "In our tests the cohesive energies of 22 transition metals missed by 0.4 eV per atom on average, and a compound carries its elements' errors in proportion.", "The states at the Fermi level are averaged over about 0.1 eV.", "A label such as Pt1 counts that element's sites, in the structure's order.", "The formation energy is relative to fcc Pt and fcc Cu.", "Our list of phases has no other structure of this formula, so none was compared."], "structure": {"cell": {"a": 13.348, "b": 3.763, "c": 5.206, "beta": 103.38}, "sites": [["Pt", "2a", 0, 0, 0], ["Pt", "4i", 0.1964, 0, 0.6077], ["Cu", "2c", 0, 0, 0.5], ["Cu", "4i", 0.1998, 0, 0.1011], ["Cu", "4i", 0.4006, 0, 0.1947], ["Cu", "4i", 0.4015, 0, 0.6963]], "relaxed_in": "r²SCAN", "before_relaxation": {"source": "a calculated one from the Alexandria database", "space_group": "C2/m", "cell": {"a": 13.499, "b": 3.79, "c": 5.269, "beta": 102.73}, "sites": [["Pt", "2a", 0, 0, 0], ["Pt", "4i", 0.1965, 0, 0.6065], ["Cu", "2c", 0, 0, 0.5], ["Cu", "4i", 0.1997, 0, 0.1005], ["Cu", "4i", 0.4007, 0, 0.1955], ["Cu", "4i", 0.4013, 0, 0.6972]]}}, "values": {"formation_energy_eV_per_atom": -0.154, "energy_above_hull_meV_per_atom": 10, "cohesive_energy_eV_per_atom": 4.58, "band_gap_eV": 0.0, "states_at_fermi_level_per_eV_per_atom": 0.36, "unenhanced_sommerfeld_coefficient_mJ_per_K2_per_mol_of_atoms": 0.86, "density_g_per_cm3": 13.45, "volume_Å3_per_atom": 12.72, "magnetic_order": "none", "formation_energy_with_spin_orbit_eV_per_atom": -0.144, "band_gap_with_spin_orbit_eV": 0.0, "states_at_fermi_level_with_spin_orbit_per_eV_per_atom": 0.38, "dimensions_of_bonding": 3, "is_polar": false, "nearest_neighbours_Å": {"Pt–Cu": 2.55, "Cu–Cu": 2.57}, "neighbours": {"Pt1": "12 Cu (4 at 2.60, 4 at 2.61 and 4 at 2.64 Å) [cuboctahedron]", "Pt2": "10 Cu at 2.55 to 2.67 Å and 2 Pt at 2.75 Å [cuboctahedron]", "Cu1": "4 Pt (2 at 2.55 and 2 at 2.60 Å) and 8 Cu (4 at 2.62 and 4 at 2.63 Å) [cuboctahedron]", "Cu2": "5 Pt at 2.56 to 2.65 Å and 7 Cu at 2.60 to 2.67 Å [cuboctahedron]", "Cu3": "8 Cu at 2.57 to 2.62 Å and 4 Pt (2 at 2.62 and 2 at 2.64 Å) [cuboctahedron]", "Cu4": "7 Cu at 2.57 to 2.67 Å and 5 Pt (4 at 2.61 and 1 at 2.67 Å) [cuboctahedron]"}, "lowest_mixture_of_other_formulas": [{"formula": "PtCu3", "space_group": "P4/mmm", "share_of_atoms": 0.8, "formation_energy_eV_per_atom": -0.16, "structure_is_by_analogy": true}, {"formula": "PtCu", "space_group": "R-3m", "share_of_atoms": 0.2, "formation_energy_eV_per_atom": -0.184, "structure_is_from": "the Materials Project"}], "energy_above_that_mixture_meV_per_atom": 10}, "notes_on_the_results": {"notes": ["The relaxed crystal is itself among the listed phases, one from Alexandria.", "No lower state came from starting with parallel or opposed spins."]}, "run_times": {"relaxation_and_ground_state": ["The learned potential PET-MAD, first guess at the structure, which DFT may not use (10 atoms): 12 s on 4 vCPUs (AMD EPYC).", "Our DFT code, r²SCAN single point, 3 runs (10 atoms): from 13 s (80 k-points, spin-polarised) to 22 s (280 k-points, light settings) on 4 vCPUs, summing to 52 s.", "Our DFT code, r²SCAN single point, 10 runs: from 10 s (10 atoms, 280 k-points, spin-polarised, light settings) to 37 s (20 atoms, 144 k-points, spin-polarised, light settings) on 16 vCPUs, summing to 3.2 min.", "Our DFT code, r²SCAN relaxation, 2 runs (10 atoms): 17 s (315 k-points, 6 steps) and 38 s (800 k-points, 5 steps) on 16 vCPUs (Intel Xeon).", "Our DFT code, r²SCAN single point with band energies (10 atoms, 405 k-points, bands at 432 k-points): 22 s on 16 vCPUs (Intel Xeon).", "Our DFT code, r²SCAN single point with density of states (10 atoms, 162 k-points, 1,296-point k-mesh for the density of states): 22 s on 16 vCPUs (Intel Xeon).", "Our DFT code, r²SCAN+SOC single point with density of states (10 atoms, 162 k-points, 1,296-point k-mesh for the density of states): 67 s on 16 vCPUs (Intel Xeon).", "Together these used 1.7 vCPU-hours."]}}